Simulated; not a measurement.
{"formula": "MnV3(PO4)6", "space_group": "P1", "property": "magnetic ground state among collinear orders", "method": {"name": "r²SCAN+U (U = 1.7 eV on Mn and 1 eV on V)", "program": "dft", "known_error": "On oxides and halides with a U in our tests, it told rightly whether a magnet has a net moment or is an antiferromagnet in 158 of 184, missed measured ordered moments by 0.3 μB on average, and gave an order to 10 of 11 that really have none. Its competing phases and elements may have used one too. Put on one zero, their energies agreed within 0.13 meV per atom in nine of ten, but about one magnetic run in fifty ended in another state."}, "notes": ["The moments are spins alone, and a site's is that within a sphere whose radius is about 0.4 of its atom's shortest bond.", "A label such as V2 counts that element's sites, in the structure's order.", "In our tests on oxides, the gap in r²SCAN with a U missed measured ones by 0.5 eV on average, and was about as often too wide as too narrow.", "With a U, an order of the d orbitals can distort a crystal far more than it really does."], "caution": "Some of these results are doubtful; see the notes after them.", "structure": {"cell": {"a": 8.223, "b": 8.242, "c": 8.581, "alpha": 61.38, "beta": 61.39, "gamma": 60.1}, "sites": [["Mn", "1a", 0, 0, 0], ["V", "1a", 0.2933, 0.2833, 0.1342], ["V", "1a", 0.5073, 0.5082, 0.482], ["V", "1a", 0.7858, 0.7793, 0.651], ["P", "1a", 0.1148, 0.389, 0.8166], ["P", "1a", 0.1772, 0.892, 0.3104], ["P", "1a", 0.3917, 0.6781, 0.8166], ["P", "1a", 0.6241, 0.1767, 0.3096], ["P", "1a", 0.6768, 0.1119, 0.819], ["P", "1a", 0.8941, 0.6196, 0.3125], ["O", "1a", 0.0198, 0.8281, 0.4922], ["O", "1a", 0.0969, 0.4652, 0.2751], ["O", "1a", 0.1302, 0.1875, 0.8401], ["O", "1a", 0.1351, 0.398, 0.9803], ["O", "1a", 0.162, 0.0922, 0.289], ["O", "1a", 0.1666, 0.8768, 0.1448], ["O", "1a", 0.1857, 0.8335, 0.8483], ["O", "1a", 0.2719, 0.4515, 0.6346], ["O", "1a", 0.3794, 0.737, 0.3317], ["O", "1a", 0.4165, 0.481, 0.9694], ["O", "1a", 0.4476, 0.6496, 0.6297], ["O", "1a", 0.4623, 0.1707, 0.2724], ["O", "1a", 0.4857, 0.1155, 0.9815], ["O", "1a", 0.5458, 0.7512, 0.7926], ["O", "1a", 0.5497, 0.3765, 0.3359], ["O", "1a", 0.6383, 0.2768, 0.6389], ["O", "1a", 0.6536, 0.0144, 0.4905], ["O", "1a", 0.7397, 0.549, 0.3336], ["O", "1a", 0.7529, 0.9132, 0.7864], ["O", "1a", 0.8166, 0.1682, 0.1458], ["O", "1a", 0.8349, 0.6448, 0.5003], ["O", "1a", 0.8358, 0.1286, 0.8475], ["O", "1a", 0.8673, 0.8184, 0.1561], ["O", "1a", 0.9107, 0.5457, 0.7993]], "relaxed_in": "r²SCAN+U (U = 1.7 eV on Mn and 1 eV on V)", "starting_structure": "a calculated one from the Materials Project"}, "values": {"magnetic_order": "ferromagnetic", "kind_of_order_is_decided_in_this_method": false, "net_moment_μB_per_formula_unit": 4.0, "magnetisation_T": 0.11, "site_moments_μB": {"Mn": 2.59, "V2": 0.03, "V1": 0.8}, "list_of_orders_from_another_structure_or_filling": [{"order": "spins opposed in 1/3 of the Mn–V pairs at 4.86 Å and all at 6.16 Å", "energy_meV_per_magnetic_atom": -0.9}, {"order": "spins opposed in 1/3 of the Mn–V pairs at 4.86 Å and none at 6.16 Å", "energy_meV_per_magnetic_atom": -0.2}, {"order": "parallel spins", "energy_meV_per_magnetic_atom": 0}, {"order": "spins opposed in 2/3 of the Mn–V pairs at 4.86 Å and none at 6.16 Å", "energy_meV_per_magnetic_atom": 0.0}, {"order": "spins opposed in all of the Mn–V pairs at 4.86 Å and all at 6.16 Å", "energy_meV_per_magnetic_atom": 2.0}]}, "ground_state": {"method": "r²SCAN+U", "program": "dft", "energy_above_hull_meV_per_atom": 34}, "notes_on_the_results": {"notes": ["By their coarse meshes of k-points, the list's energies can be several meV off.", "The runs in the list of orders had another structure, spin state or filling of the orbitals than the ground state, so their energies don't measure the coupling of its spins.", "The crystal's relaxation began in space group R3 with 34 atoms in the primitive cell, and didn't keep that symmetry.", "The magnetic order is undecided, since the lowest states are too close to rank with confidence. One of them has a net moment of 2.0 μB per formula unit, and the values are for another.", "This is the lowest state found from nine collinear starts. The list's distances and energies, per magnetic atom, are from rougher runs with fewer k-points, on the structure to which parallel spins first relaxed. With the two compared states relaxed and with the full k-points, the best other state lies 0.4 meV per magnetic atom higher. In the rougher runs, an opposed order at +0.7 meV per magnetic atom has a gap in r²SCAN+U that is 0.08 eV wider than parallel spins'. The list leaves out further states, from +0.7 up. The atoms that count as magnetic here are all of the Mn and 1/3 of the V.", "Parallel spins gain 25 meV per magnetic atom by a distortion that changes the crystal's symmetry, to which an opposed order led, and the comparison allows for that.", "The electrons with a U may settle in several states, and this is the lowest that a search found in this cell. The orbitals with a U have less symmetry than the starting structure, and the atoms were free to follow."]}}